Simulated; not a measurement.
{"material": "amorphous Al₆₁Si₂₆Ta₁₃ oxide", "nominal_atomic_percent": {"Al": 22.1, "O": 63.77, "Si": 9.42, "Ta": 4.71}, "how_its_cells_were_made": "The learned potential PET-MAD-S 1.6 cooled 6 melts of about 99 atoms (starting temperature 3700 to 4400 K) at 81 to 96 K/ps, with its pressure corrected to DFT's, to 45% of their starting temperature, and then to 300 K in a few ps. VASP, in r²SCAN+rVV10 without spin, then relaxed each glass's atoms and volume at 0 K. Springs kept the hot anions from pairing. So fast a quench leaves more disorder than a real glass has, and the composition may really crystallise or unmix.", "cell": "Number 5 of 6. One cell's values scatter about the glass's.", "atoms_in_the_cell": {"Al": 22, "O": 63, "Si": 10, "Ta": 4}, "structure": {"method": "A learned potential's quench, last relaxed in r²SCAN+rVV10 by our DFT code.", "cubic_cell_side_angstrom": 10.397, "positions_angstrom": {"Al": [[6.35, 4.29, 6.48], [5.27, 0.68, 1.94], [8.59, 0.59, 9.5], [8.45, 6.41, 7.14], [6.06, 0.1, 5.24], [5.29, 7.37, 9.09], [1.42, 2.45, 9.3], [3.41, 8.65, 6.42], [2.68, 3.71, 4.17], [9.73, 1.61, 1.31], [7.62, 9.23, 7.7], [7.41, 3.1, 1.17], [1.6, 8.97, 3.36], [9.49, 7.79, 5.01], [9.26, 2.36, 6.93], [1.0, 1.66, 4.21], [6.13, 7.52, 6.03], [6.33, 5.82, 1.27], [3.6, 0.88, 4.75], [1.45, 6.08, 3.87], [0.67, 3.89, 1.64], [6.54, 1.77, 7.6]], "O": [[9.92, 1.05, 2.99], [2.6, 1.16, 8.99], [1.01, 6.01, 7.86], [1.66, 9.06, 9.45], [8.47, 6.03, 8.79], [6.32, 2.08, 2.26], [10.01, 3.91, 6.96], [9.42, 9.82, 8.11], [2.27, 6.57, 9.99], [8.36, 3.79, 4.26], [6.54, 7.34, 0.08], [9.91, 1.49, 5.41], [6.67, 4.18, 10.36], [4.42, 7.53, 5.34], [0.67, 8.82, 1.94], [5.29, 1.75, 5.05], [9.87, 7.69, 10.22], [8.13, 1.6, 0.5], [6.95, 0.18, 6.77], [3.95, 3.27, 2.91], [0.9, 7.66, 4.41], [6.88, 4.45, 2.47], [0.35, 1.66, 8.08], [5.54, 4.29, 4.94], [3.15, 8.19, 3.04], [5.97, 9.45, 1.67], [9.99, 0.03, 0.18], [2.24, 4.4, 1.06], [0.68, 2.4, 0.5], [4.67, 5.29, 1.1], [1.73, 9.46, 6.69], [1.98, 0.16, 4.01], [5.31, 1.03, 8.62], [4.22, 8.32, 10.14], [8.2, 1.82, 8.3], [1.58, 4.97, 5.33], [4.68, 0.02, 3.46], [6.14, 8.12, 7.72], [7.49, 0.94, 4.25], [0.08, 5.14, 10.26], [7.39, 2.82, 6.2], [7.39, 9.62, 9.59], [9.8, 6.21, 6.01], [8.4, 8.86, 1.5], [2.95, 5.39, 3.33], [6.91, 5.93, 6.42], [4.24, 10.1, 5.93], [2.53, 2.25, 5.17], [8.52, 6.77, 3.91], [5.89, 6.96, 2.65], [8.32, 8.06, 6.52], [1.2, 3.11, 3.23], [4.16, 0.84, 0.67], [2.0, 3.96, 8.8], [5.03, 5.67, 8.86], [4.26, 3.09, 9.86], [0.23, 5.42, 2.73], [9.41, 9.45, 4.54], [9.2, 3.45, 1.75], [8.32, 5.94, 1.14], [5.84, 3.5, 7.93], [6.4, 8.79, 4.75], [3.43, 7.74, 7.89]], "Si": [[2.85, 7.95, 9.41], [0.52, 5.15, 6.57], [5.35, 4.19, 9.37], [1.47, 5.36, 9.32], [3.55, 4.56, 1.95], [9.23, 6.2, 10.19], [9.91, 8.91, 0.89], [4.13, 1.46, 9.61], [7.03, 8.81, 0.62], [9.04, 0.55, 4.3]], "Ta": [[6.54, 2.96, 4.08], [8.71, 5.18, 3.03], [4.97, 8.33, 3.4], [0.92, 10.18, 8.15]]}}, "density": {"method": "The volume that VASP's r²SCAN+rVV10 gave after the learned potential's quench.", "known_error": "It was 4% from the measured density (root mean square) in 45 oxide glasses and dense films.", "g_per_cm3": 3.85}, "thermal_conductivity": {"method": "Calculated by the harmonic theory of Allen and Feldman, in r²SCAN+rVV10 without spin, by our plane-wave PAW DFT code. That relaxed the cell's atoms again at its volume, to 0.003 eV/Å, and found its force constants by perturbation theory, at 500 eV and Γ. They were interpolated to 4×4×4 wavevectors, with the long-ranged forces of the Born charges. A mode's diffusivity sums its couplings to the others by the heat flux, and we gave that sum's delta function a Gaussian's standard deviation of 1.5 meV, which is four spacings of the lower half of the modes. The modes have Bose–Einstein statistics, and the structure is frozen at every temperature. Anharmonicity, the long free paths of sound waves, any electrons' heat and a film's interfaces are left out.", "known_error": "It usually reads low, and it failed its check on films. For about 55 bulk oxide glasses at room temperature, it gave a median 0.8 of the measured value, and 0.65 to 1.1 for eight in ten. About a quarter of those were measured as diffusivities, which we multiplied by our own heat capacities. For 19 oxide and nitride films the median was 0.8 too, but that range was 0.5 to 1.6, and it predicted the changes between one laboratory's films no better than assuming none. In–Zn and In–Ga–Zn oxides read 0.45 to 0.75, and no oxide of Hf or Zr could be checked. Other temperatures are nearly unchecked, and the cold values can be much lower still, as Si₃N₄'s was at 100 K.", "at_300_k_w_per_m_k": 1.03, "along_x_y_and_z_at_300_k_w_per_m_k": [1.05, 1.12, 0.929], "by_temperature_w_per_m_k": {"100 K": 0.41, "150 K": 0.634, "200 K": 0.807, "250 K": 0.937, "300 K": 1.03, "400 K": 1.16, "500 K": 1.24, "600 K": 1.28}}, "dielectric_response": {"method": "Perturbation theory in r²SCAN+rVV10 by our DFT code, on a shifted 2×2×2 mesh, with the ions' part from the harmonic modes at Γ. One soft mode can dominate that part in a cell.", "known_error": "These weren't themselves checked against measurements. In 356 oxide cells both constants were a median 2% above those of a method in VASP, whose static constant erred by about 25% against measured oxides. That one was 1.6 to 1.8 times too high for five of nine films with much La or Zr, and only 0.4 to 0.6 of the four highest measured constants, those of Nb₂O₅, SrTa₂O₆, LaLuO₃ and a bismuth borate.", "electronic_dielectric_constant": 2.93, "static_dielectric_constant": 9.54, "mean_born_charges_e": {"Al": 2.88, "O": -1.85, "Si": 3.34, "Ta": 4.87}}, "run_times": ["r²SCAN+rVV10 relaxation, perturbation theory with a field and Allen–Feldman sums in our DFT code (99 atoms): 418 s on 16 vCPUs (AMD EPYC)."]}